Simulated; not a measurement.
{"step": "H in the O vacancy → the vacancy + H on a nearby anion, in a cell of charge +1", "site": "a vacancy of O", "place": "0.3 Å into the amorphous InGa₃Zn₂O₈ from interface 1, amorphous InGa₃Zn₂O₈ under amorphous Al₂O₃", "stack": "amorphous Al₂O₃ on amorphous InGa₃Zn₂O₈", "series": ["the reactions of one O vacancy (at O216, a vacancy of O) in a stack of amorphous Al₂O₃ on amorphous InGa₃Zn₂O₈, by the reagent", "the step H in the O vacancy → the vacancy + H on a nearby anion, in a cell of charge +1, at the O vacancy of amorphous InGa₃Zn₂O₈ in a stack of amorphous Al₂O₃ on amorphous InGa₃Zn₂O₈, by its depth at interface 1, amorphous InGa₃Zn₂O₈ under amorphous Al₂O₃", "H in the O vacancy → the vacancy + H on a nearby anion, in a cell of charge +1, at the vacancy that O216 leaves in a stack of amorphous Al₂O₃ on amorphous InGa₃Zn₂O₈, and in stacks made from the same glass, by the channel's share of In among In and Ga"], "model": "The clean cell has 270 atoms and is 11.0 × 11.0 Å in the plane. It repeats 14 Å of amorphous InGa₃Zn₂O₈ and 11 Å of amorphous Al₂O₃, with no vacuum. The periodic stack has 14 Å of amorphous InGa₃Zn₂O₈ and 11 Å of amorphous Al₂O₃, with two abrupt interfaces and no hydrogen. Both glasses were melted and quenched together, with walls to keep their cations from mixing, on the learned potential NEP89, and then annealed on the learned potential PET-MAD, while a restraint kept the layers from polarising along the normal. This one was chosen from 8 that r²SCAN relaxed, by their energies, gaps, built-in fields and odd coordinations. It was quenched as InGaZnO₄, and Ga then replaced half of the In, evenly in depth and on the sites with fewer neighbours. r²SCAN aged it by keeping whichever of 1022 local disturbances lowered it, and relaxed its atoms and its period at a fixed area. The glass rearranged on that replacement, with atoms moving by up to 2.2 Å, so a site may have other neighbours than in the InGaZnO₄ stack. It is one model of many possible local structures.", "method": "Plane-wave PAW DFT in our DFT code, with waves that fade out about a cutoff of 510 eV and end at 561, the one k-point (¼, ¼, ¼) and 0.01 eV of Gaussian smearing. A model of springs sketched routes for this step, with its possible partners and the sides from which they meet. A learned potential followed those, and proposed 4 routes. The meta-GGA r²SCAN took a single point at each one's top, and relaxed the ends of each, with all atoms free in a fixed lattice. It ran a climbing-image nudged elastic band of five inner images on 1 of them. The screened hybrid HSE06 then relaxed that route's ends and band again. The values in the double range-separated hybrid HISS are single points on HSE06's structures. A charge's periodic images are removed by this study's own solution of Komsa and Pasquarello's model for layered dielectrics. A band edge is the bulk's in the same functional, lined up by the potential in its layer. Every functional's start, top and end were solved with a search for lower electronic states. This is one step at one site of one model, and another mechanism can be lower. The energies have no vibrations, tunnelling or temperature.", "known_errors": "Against 10 measured activation energies of H₂'s reaction with dangling bonds and of the H's loss, with zero-point terms, HSE06 was 0.35 eV off on average (16% of their size). That missed our marks, but beat predicting no change between like cases. The others' mean misses were: HISS 0.36 eV (17%), r²SCAN 0.39 eV (18%). At the Si and Ge of a channel, its barriers counted from H₂ in the gas were on average 0.33 eV too low (21%), and its energies to free an H atom 0.48 eV too high (18%). Some of the measured barriers count from H₂ dissolved in the oxide, which could move that first error by 0.1 eV (6%) either way. Those are all in Si, SiGe, SiC or SiO₂, and no other material's, passivant's or step's energy was checked. In 162 cases drawn at random, a wider search from another seed found a top over 0.1 eV lower in r²SCAN for 11, by up to 1.05 eV (65% of its barrier). In 124 cases, VASP's r²SCAN barrier on the same structures differed by 0.01 eV on average (0.9%).", "notes": ["The two paths differ in whether Ga8–O130 changes, so some of the functionals' spread may come from that."], "conventions": "The reaction energy is the end's less the start's. Each is this route's own local minimum, with the reactants or the products side by side, and their lowest form can lie well under it. Atoms keep their numbers in the clean stack, but for added ones and the site's own H, which follow those, and z runs across the layers. Each near atom is given in one periodic image, so a bond may cross the cell's edge. An IAO charge is an atom's charge in our DFT code's intrinsic atomic orbitals. This thin cell's gap is wider than the bulk's, so it can hold a carrier on atoms that it would leave in a thick layer.", "bonds_in_HSE06": {"broken": ["Ga6–O258", "Ga8–O130", "Ga11–H271", "In31–O112", "Zn47–O204", "Zn47–H271"], "formed": ["Ga3–O103", "Ga11–Zn47", "Ga39–O72", "O112–H271"]}, "barrier_eV": {"HSE06": 1.67, "HISS": 1.98, "r²SCAN": 1.66}, "reverse_barrier_eV": {"HSE06": 1.87, "HISS": 2.1, "r²SCAN": 1.75}, "reaction_energy_eV": {"HSE06": -0.19, "HISS": -0.12, "r²SCAN": -0.09}, "agreement_of_the_functionals": {"spread_of_the_barrier": "0.32 eV, or 19% of HSE06's barrier", "all_give_the_reaction_energy_one_sign": true}, "paths": {"HSE06": {"distance_along_it_angstrom": [0.0, 1.19, 2.35, 3.11, 3.84, 4.59, 5.29], "uncorrected_energy_eV": [0.0, 0.22, 1.67, 0.35, 0.0, -0.16, -0.19], "lengths_angstrom": {"Ga3–O103": [2.66, 2.32, 2.28, 2.29, 2.36, 2.43, 2.29], "Ga6–O258": [2.23, 2.18, 2.18, 2.18, 2.18, 2.31, 2.66], "Ga8–O130": [2.15, 2.53, 2.77, 2.83, 2.75, 2.64, 2.57], "Ga11–Zn47": [3.08, 2.95, 2.62, 2.45, 2.41, 2.4, 2.4], "Ga11–H271": [1.62, 1.67, 1.92, 2.49, 2.84, 3.21, 3.4], "In31–O112": [2.18, 2.22, 2.47, 2.64, 2.68, 2.77, 2.85], "Ga39–O72": [2.49, 2.41, 2.36, 2.33, 2.26, 2.18, 2.13], "Zn47–O204": [2.18, 2.98, 3.26, 3.24, 3.19, 3.13, 3.11], "Zn47–H271": [1.74, 1.71, 2.22, 2.78, 3.3, 3.87, 4.14], "O112–H271": [3.63, 2.86, 1.5, 0.98, 0.97, 0.97, 0.98], "Al179–H271": [3.12, 2.65, 2.15, 2.18, 2.29, 2.41, 2.44]}}, "r²SCAN": {"distance_along_it_angstrom": [0.0, 1.08, 2.29, 3.06, 3.84, 4.69, 5.42], "uncorrected_energy_eV": [0.0, 0.2, 1.65, 0.41, 0.05, -0.08, -0.1], "lengths_angstrom": {"Ga3–O103": [2.67, 2.68, 2.67, 2.68, 2.74, 2.68, 2.27], "Ga6–O258": [2.19, 2.16, 2.15, 2.15, 2.16, 2.31, 2.49], "Ga11–Zn47": [3.07, 2.95, 2.59, 2.43, 2.39, 2.38, 2.38], "Ga11–H271": [1.62, 1.66, 1.91, 2.52, 2.91, 3.3, 3.38], "In31–O112": [2.18, 2.19, 2.38, 2.51, 2.56, 2.69, 2.76], "Ga39–O72": [2.49, 2.48, 2.45, 2.42, 2.33, 2.2, 2.16], "Zn47–O204": [2.17, 2.89, 3.19, 3.19, 3.14, 3.08, 3.08], "Zn47–H271": [1.73, 1.72, 2.31, 2.88, 3.42, 4.02, 4.15], "O112–H271": [3.65, 2.92, 1.51, 0.98, 0.97, 0.98, 0.99], "Al179–H271": [3.15, 2.7, 2.15, 2.2, 2.33, 2.46, 2.45]}}}, "hydrogen's_vibrations_in_r²SCAN": {"moving_atoms_with_all_others_held": ["H271"], "harmonic_modes_per_cm": {"start": [631, 894, 1865], "top": ["1222i", 952, 1198], "end": [764, 1135, 3178]}, "zero_point_energy_to_add_eV": {"barrier": {"H": -0.077, "D": -0.054}, "reverse_barrier": {"H": -0.181, "D": -0.128}, "reaction_energy": {"H": 0.105, "D": 0.074}}}, "rates": {"about": "Estimates as (kT/h) exp(−barrier/kT), with any zero-point term above, and with no entropy or tunnelling. They are for atoms that already lie as at that end, so the supply of a reactant isn't in them. A barrier under 0.15 eV has none, nor has a path with no top between its ends, or an end that is held or that lies over a dip. The isotope ratio is from the harmonic partition functions of the modes above. An error of 0.1 eV is a factor of 18 at 125 °C, and of 6 at 400 °C.", "forward at 125 °C": {"log10_per_second": {"HSE06": -7.2, "HISS": -11.2, "r²SCAN": -7.1}, "spread_in_decades": 4.1, "rate_over_that_with_D_for_every_moving_H": 2.1}, "forward at 400 °C": {"log10_per_second": {"HSE06": 1.2, "HISS": -1.1, "r²SCAN": 1.3}, "spread_in_decades": 2.4, "rate_over_that_with_D_for_every_moving_H": 1.7}, "reverse at 125 °C": {"log10_per_second": {"HSE06": -8.5, "HISS": -11.4, "r²SCAN": -6.9}, "spread_in_decades": 4.5, "rate_over_that_with_D_for_every_moving_H": 4.9}, "reverse at 400 °C": {"log10_per_second": {"HSE06": 0.5, "HISS": -1.2, "r²SCAN": 1.4}, "spread_in_decades": 2.6, "rate_over_that_with_D_for_every_moving_H": 2.6}}, "electrons_in_HSE06": {"gap of amorphous InGa₃Zn₂O₈, eV": 2.86, "start": {"iao_charges": {"H271": -0.3, "Ga11": 0.94, "Al179": 1.3, "Zn47": 1.53, "O112": -1.03}}, "top": {"iao_charges": {"H271": 0.1, "Ga11": 0.62, "Al179": 1.29, "Zn47": 1.44, "O112": -0.96}, "localised orbitals over the valence edge of amorphous InGa₃Zn₂O₈": [{"eV": 0.23, "spin": "both", "filling": 1.0, "largest_shares": {"O112": 0.19, "H271": 0.16, "Zn47": 0.1, "Ga11": 0.1}}]}, "end": {"iao_charges": {"H271": 0.37, "Ga11": 0.42, "Al179": 1.33, "Zn47": 1.34, "O112": -0.91}, "localised orbitals over the valence edge of amorphous InGa₃Zn₂O₈": [{"eV": 0.94, "spin": "both", "filling": 1.0, "largest_shares": {"Ga11": 0.25, "Zn47": 0.25, "O246": 0.08, "O193": 0.08}}]}}, "ends_in_HSE06": {"start": [{"atom": "H271", "bonds_angstrom": {"Ga11": 1.622, "Zn47": 1.737}, "bond_angles_degrees": [132.6]}, {"atom": "Ga11", "bonds_angstrom": {"H271": 1.622, "O193": 1.799, "O106": 1.814, "O101": 1.896}, "bond_angles_degrees": [98.5, 102.2, 103.0, 111.2, 113.0, 125.3]}, {"atom": "Al179", "bonds_angstrom": {"O112": 1.733, "O134": 1.754, "O62": 1.768, "O106": 1.79}, "bond_angles_degrees": [94.0, 99.0, 100.2, 113.6, 113.8, 135.9]}, {"atom": "Zn47", "bonds_angstrom": {"H271": 1.737, "O246": 1.906, "O240": 1.986, "O204": 2.179, "O226": 2.274}}, {"atom": "O112", "bonds_angstrom": {"Al179": 1.733, "Zn59": 1.914, "In31": 2.179}, "bond_angles_degrees": [90.9, 113.3, 155.8]}], "end": [{"atom": "H271", "bonds_angstrom": {"O112": 0.98}}, {"atom": "Ga11", "bonds_angstrom": {"O193": 1.853, "O106": 1.907, "O101": 1.979, "Zn47": 2.401}, "bond_angles_degrees": [94.8, 102.0, 107.8, 110.0, 117.0, 121.7]}, {"atom": "Al179", "bonds_angstrom": {"O134": 1.756, "O62": 1.771, "O106": 1.778, "O112": 1.798}, "bond_angles_degrees": [92.7, 97.5, 101.4, 105.1, 122.5, 141.4]}, {"atom": "Zn47", "bonds_angstrom": {"O246": 1.955, "O226": 2.054, "O240": 2.192, "Ga11": 2.401}, "bond_angles_degrees": [72.3, 102.4, 105.2, 112.0, 131.0, 132.3]}, {"atom": "O112", "bonds_angstrom": {"H271": 0.98, "Al179": 1.798, "Zn59": 1.952}, "bond_angles_degrees": [102.8, 119.8, 122.8]}]}, "near_atoms_in_HSE06_angstrom": {"start": {"H271": [-1.16, -0.5, 0.68], "O112": [2.02, 0.66, -0.63], "Ga11": [-0.38, -1.93, 0.61], "Al179": [1.84, 0.27, 1.05], "Zn47": [-2.81, -0.08, 1.01], "O106": [1.36, -1.42, 0.73], "O62": [1.21, 1.61, 2.02], "Zn59": [1.5, 2.45, -1.05], "O246": [-2.88, 0.71, -0.72], "O138": [-0.26, 2.92, -0.29], "O193": [-1.07, -2.98, -0.67], "In31": [2.78, -1.34, -1.04], "Ga3": [-1.91, 2.37, -0.95], "O226": [-2.11, 1.7, 2.24], "O101": [-0.77, -2.54, 2.36], "Al192": [-0.44, 1.82, 2.85], "O75": [0.8, 0.03, -3.6], "O215": [-0.39, 0.14, 3.64], "O134": [3.36, 0.01, 1.89], "Al164": [-1.47, -1.27, 3.48], "Ga6": [-0.87, 0.87, -3.77], "O240": [-2.99, -0.51, 2.94], "O130": [4.71, -0.5, -0.58], "Zn56": [2.47, 1.16, -3.5], "O206": [3.31, -0.75, -3.16], "Al182": [2.45, 2.55, 3.04], "O90": [3.78, 2.28, -2.4], "Al149": [4.97, 0.11, 1.18], "O204": [-4.71, -1.11, 1.28], "O103": [-4.23, 2.94, -2.11], "O258": [-2.71, 1.14, -4.98], "Ga8": [-5.32, -2.33, 0.03], "Ga39": [3.25, -4.02, -2.92], "O72": [3.81, 4.95, -4.24]}, "top, those over 0.1 Å from the start": {"H271": [0.0, 0.0, 0.0], "O112": [1.32, 0.5, -0.5], "Ga11": [-0.29, -1.79, 0.6], "Al179": [1.79, 0.18, 1.18], "Zn47": [-1.99, 0.17, 0.97], "O106": [1.58, -1.62, 0.89], "Zn59": [1.28, 2.4, -1.03], "O246": [-2.78, 0.69, -0.68], "O138": [-0.42, 3.04, -0.34], "In31": [2.76, -1.45, -1.02], "Ga3": [-2.09, 2.46, -1.04], "Al192": [-0.4, 1.87, 2.94], "O134": [3.35, 0.14, 1.94], "O240": [-2.94, -0.52, 2.73], "O130": [4.37, -0.25, -0.57], "O204": [-4.93, -1.21, 1.27], "O103": [-4.1, 2.92, -2.01], "Ga8": [-5.24, -2.55, 0.13]}, "end, those over 0.1 Å from the start": {"H271": [1.29, 0.43, -1.38], "O112": [1.75, 0.93, -0.68], "Ga11": [-0.54, -1.67, 0.56], "Zn47": [-2.11, 0.11, 0.97], "O106": [1.34, -1.34, 0.47], "Zn59": [1.3, 2.79, -1.1], "O138": [-0.42, 3.15, -0.32], "In31": [2.89, -1.65, -1.01], "Ga3": [-2.08, 2.5, -1.0], "O75": [0.92, 0.04, -3.16], "Ga6": [-0.71, 0.85, -3.54], "O130": [4.51, -0.42, -0.6], "Zn56": [2.61, 1.15, -3.5], "O90": [3.9, 2.3, -2.46], "O204": [-4.9, -1.22, 1.32], "O103": [-4.08, 2.95, -2.03], "O258": [-2.89, 1.19, -5.03], "Ga8": [-5.21, -2.52, 0.13], "Ga39": [3.3, -4.15, -3.09], "O72": [3.79, 5.1, -4.2]}}, "run_times": ["r²SCAN relaxation in our DFT code (270 atoms): 85 s on 16 vCPUs (AMD EPYC).", "r²SCAN single point with a search for lower states in our DFT code, 4 runs (270 atoms): 116 to 215 s each on 16 vCPUs (AMD EPYC, Intel Xeon).", "sketches of the reaction's routes from a model of springs: 5 s on 2 vCPUs (AMD EPYC).", "searches for saddles and their ends with a learned potential, and not DFT (270 atoms): 45 s on one shared H100.", "r²SCAN single point in our DFT code, 4 runs (270 atoms): 38 to 74 s each on 16 vCPUs (AMD EPYC, Intel Xeon).", "r²SCAN relaxation of a reaction's end in our DFT code, 8 runs (270 atoms): 68 to 168 s each on 16 vCPUs (AMD EPYC, Intel Xeon).", "r²SCAN elastic band in our DFT code (270 atoms): 825 s on 16 vCPUs (AMD EPYC).", "HSE06 relaxation in our DFT code (270 atoms): 25 s on one H200.", "HSE06 single point with a search for lower states in our DFT code (270 atoms): 588 s on 32 vCPUs (AMD EPYC).", "HSE06 relaxation of a reaction's end in our DFT code, 2 runs (270 atoms): 16 to 18 s each on one H200.", "HSE06 elastic band in our DFT code (270 atoms): 92 s on one H200.", "HSE06 single point with a search for lower states in our DFT code, 2 runs (270 atoms): 39 to 40 s each on one H100.", "HSE06 single point with a search for lower states in our DFT code (270 atoms): 41 s on one H200.", "HISS single point with a search for lower states in our DFT code (270 atoms): 62 s on one H100.", "HISS single point with a search for lower states in our DFT code (270 atoms): 559 s on 32 vCPUs (AMD EPYC).", "HISS single point with a search for lower states in our DFT code, 2 runs (270 atoms): 50 to 66 s each on one H200.", "r²SCAN displacements of hydrogen in our DFT code, 3 runs (270 atoms): 196 to 233 s each on 16 vCPUs (AMD EPYC)."]}